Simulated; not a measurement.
{"formula": "ScGaAl2O6", "space_group": "C2/c", "property": "electronic permittivity and Born charges", "method": {"name": "HSE06 perturbation theory, with the ions held, on the structure from r²SCAN", "program": "dft", "known_error": "In our tests of HSE06 on 19 crystals without moments, the electronic permittivity was typically 2% from the measured one, and at worst 35% too low."}, "notes": ["The indices and the reflectance, at normal incidence, hold well below the gap and above the vibrations, and the polarisability is by Clausius and Mossotti's relation. A single permittivity is a mean over directions, and the single index and the reflectance follow from the mean electronic permittivity. The principal indices are listed lowest first, and the birefringence is their spread.", "Tensors have x along a and y in the plane of a and b, and a Born tensor is that of the atom at its site's listed position, with a row for each direction of the field. An element's sites are numbered in the structure's order.", "The structure's stability wasn't tested in HSE06.", "The remaining notes are on the crystal's structure and ground state.", "The gap in r²SCAN is typically 20 to 30% too narrow, by our tests."], "structure": {"cell": {"a": 9.406, "b": 8.906, "c": 5.142, "beta": 99.63}, "sites": [["Sc", "4e", 0, 0.0984, 0.25], ["Ga", "4e", 0, 0.7178, 0.25], ["Al", "8f", 0.19, 0.4106, 0.2968], ["O", "8f", 0.1105, 0.2637, 0.0979], ["O", "8f", 0.1184, 0.0947, 0.6336], ["O", "8f", 0.1367, 0.4226, 0.6148]], "relaxed_in": "r²SCAN", "starting_structure": "a calculated one from the Alexandria database"}, "values": {"electronic_permittivity": 3.31, "refractive_index": 1.82, "principal_refractive_indices": [1.782, 1.836, 1.842], "birefringence": 0.06, "reflectance_below_the_gap": 0.085, "electronic_polarisability_Å3_per_formula_unit": 11.0, "electronic_permittivity_tensor": [[3.18, 0, -0.03], [0, 3.37, 0], [-0.03, 0, 3.39]], "born_charges_e": [{"site": "Sc", "mean": 3.61, "tensor": [[3.02, 0, -0.09], [0, 3.9, 0], [-0.26, 0, 3.89]]}, {"site": "Ga", "mean": 3.26, "tensor": [[2.94, 0, -0.3], [0, 3.37, 0], [-0.1, 0, 3.46]]}, {"site": "Al", "mean": 2.83, "tensor": [[2.99, 0.1, 0.15], [0.13, 2.74, -0.02], [0.15, 0.09, 2.75]]}, {"site": "O1", "mean": -2.06, "tensor": [[-1.75, -0.51, -0.1], [-0.55, -2.23, 0.08], [-0.07, 0.07, -2.19]]}, {"site": "O2", "mean": -2.21, "tensor": [[-2.34, 0.01, -0.16], [-0.06, -2.08, 0.14], [-0.09, 0.06, -2.22]]}, {"site": "O3", "mean": -1.99, "tensor": [[-1.88, -0.31, 0.3], [-0.41, -2.07, -0.12], [0.2, -0.18, -2.02]]}]}, "ground_state": {"method": "r²SCAN", "program": "dft", "energy_above_hull_meV_per_atom": 64, "magnetic_order": "none"}, "run_times": {"this_property": ["HSE06 single point (20 atoms, 12 k-points): 9 s on 16 vCPUs (Intel Xeon).", "HSE06 DFPT permittivity and Born charges with their ground state (20 atoms, 12 k-points, further k-points of its own for the field's response): 95 s on 16 vCPUs (Intel Xeon).", "Together these used 28 vCPU-minutes."]}}